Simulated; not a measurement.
{"formula": "FeRhIrPt", "space_group": "Pmmm", "property": "altermagnetism and spin splitting", "method": {"name": "r²SCAN", "program": "dft", "known_error": "Its classing of a given order agreed with a second analysis for all 137 antiferromagnets in our tests, so it is as sure as the calculated order and structure."}, "notes": ["These values belong to the calculated collinear order, which may well not be the real one, and another order would have others.", "The values leave out spin–orbit coupling.", "The remaining notes are on the crystal's structure and ground state.", "r²SCAN puts the magnetic metals Cr, Fe and Co too low in energy beside many of their compounds, so one that has been made can seem unstable, most of all where that element is among its competing phases.", "r²SCAN can give a metal moments that are too large, or that the real one lacks, and can choose the wrong order."], "caution": "The crystal's structure or ground state is in some doubt; see the notes after the results.", "structure": {"cell": {"a": 3.762, "b": 3.825, "c": 3.875}, "sites": [["Fe", "1a", 0, 0, 0], ["Rh", "1d", 0.5, 0, 0.5], ["Ir", "1f", 0.5, 0.5, 0], ["Pt", "1g", 0, 0.5, 0.5]], "relaxed_in": "r²SCAN", "starting_structure": "a calculated one from the Alexandria database"}, "values": {"is_altermagnet": false, "largest_spin_moment_within_a_sphere_μB": 3.41}, "ground_state": {"method": "r²SCAN", "program": "dft", "energy_above_hull_meV_per_atom": 32, "magnetic_order": "antiferromagnetic", "kind_of_order_is_decided_in_this_method": false}, "notes_on_the_results": {"notes": ["In the calculated order, spins are parallel out to 3.76 Å, and opposed in all of the Fe–Fe pairs at 3.83 Å and in all at 3.87 Å. The real crystal's pattern can be another.", "It isn't an altermagnet, since a translation takes one spin's atoms to the other's, which makes the two spins' bands the same at every k-point. None of the orders that were searched is one.", "The remaining notes are on the crystal's structure and ground state.", "The magnetic order is undecided, since the lowest states are too close to rank with confidence."]}}